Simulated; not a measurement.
{"formula": "MgCr2O4", "space_group": "Fd-3m", "property": "relaxed structure and ground state", "method": {"name": "rVV10", "program": "VASP 6.6.1", "in_general": "The crystal is relaxed with density functional theory in VASP, a plane-wave PAW code, using rVV10, a nonlocal van der Waals functional, with spin. DFT starts from a learned potential's guess (PET-MAD or PET-OMat) where that lies near the starting structure, and from the starting structure too where the guess goes far. A few collinear magnetic orders are tried wherever a moment survives, and the relaxation keeps the starting symmetry unless such an order lowers it. All this is at 0 K, for perfectly ordered crystals, without zero-point energy, spin–orbit coupling or a Hubbard U. VASP gives the energies, forces and stresses, and our own optimiser moves the atoms and the cell, with the stress corrected for the finite cutoff.", "caveats": ["This functional's exchange is a GGA's, which makes a magnetic insulator's gap far too narrow, or closes it. In our test rev-vdW-DF2 gave NiCl₂ 1.0 eV, where HSE06 gave 4.2."]}, "notes": ["This functional's exchange is a GGA's, which makes a magnetic insulator's gap far too narrow, or closes it. In our test rev-vdW-DF2 gave NiCl₂ 1.0 eV, where HSE06 gave 4.2."], "values": {"volume_Å3_per_atom": 10.63, "density_g_per_cm3": 4.29, "formation_energy_eV_per_atom": -2.424, "band_gap_eV": 1.81, "least_direct_gap_eV": 1.81, "magnetic_order": "antiferromagnetic", "net_spin_moment_μB_per_formula_unit": 0.0, "largest_atomic_spin_moment_μB": 2.33}, "structure": {"origin_choice": 2, "cell": {"a": 8.413}, "sites": [["Mg", "8a", 0.125, 0.125, 0.125], ["Cr", "16d", 0.5, 0.5, 0.5], ["O", "32e", 0.2606, 0.2606, 0.2606]], "relaxed_in": "rVV10", "starting_structure": "a measured one from the Crystallography Open Database", "before_relaxation": {"space_group": "Fd-3m", "origin_choice": 2, "cell": {"a": 8.327}, "sites": [["Mg", "8a", 0.125, 0.125, 0.125], ["Cr", "16d", 0.5, 0.5, 0.5], ["O", "32e", 0.2589, 0.2589, 0.2589]]}}, "measured": ["Measured at an unlisted temperature: a = 8.329 Å (Tarantino et al., IUCrJ, 2016; COD 1543900). The relaxed volume is 3.1% larger. In the measured cell, the relaxed fractional coordinates put every atom within 0.01 Å of its measured place.", "The calculation began from the structure of COD 1533115 (Ehrenberg et al., Powder Diffraction 17, 230, 2002)."], "notes_on_the_results": {"notes": ["Relaxed MgCr₂O₄: space group Fd-3m, 14 atoms in the primitive cell, 10.63 Å³ per atom, 4.29 g/cm³", "Neighbours: Mg has 4 O at 1.98 Å [MgO₄ tetrahedron]. Cr has 6 O at 2.02 Å [CrO₆ octahedron, angles 85 to 95°]. O has 1 Mg at 1.98 Å and 3 Cr at 2.02 Å. The shortest Cr–Cr distance is 2.97 Å, Mg–Cr 3.49 Å and Mg–Mg 3.64 Å.", "Formation energy: −2.424 eV per atom, from hcp Mg (space group P6_3/mmc), antiferromagnetic bcc Cr (space group Im-3m) and O₂ molecules.", "Magnetism: antiferromagnetic, with no net moment. Spins are opposed in 2/3 of the Cr–Cr pairs at 2.97 Å. The spins form (210) layers 0.9 Å apart, two up and two down. The moments within atomic spheres, whose radii are about 0.4 of each atom's shortest bond and so grow with it, are Cr ±2.33 μB.", "This is the lowest state found from six collinear starts. On the structure relaxed from parallel spins, rougher runs with fewer k-points give the states these energies in meV per Cr, by the share of Cr–Cr pairs that are opposed: this order (2/3 at 2.98 Å and 1/3 at 5.17 Å), −70; 2/3 at 2.98 Å and 2/3 at 5.17 Å, −66; half at 2.98 Å and half at 5.17 Å, −51; 1/3 at 2.98 Å and 2/3 at 5.17 Å, −37; parallel, 0. With each relaxed and with the full k-points, this state lies 77 meV per Cr below parallel spins. The list leaves out the state without moments, which lies at +1288.", "This order strains the crystal by up to 0.6% and shifts atoms by up to 0.02 Å, which is averaged out in the structure above.", "Band gap (rVV10): 1.81 eV, direct. That is in the zone of the magnetic cell, which is twice as large as the crystal's primitive cell and folds its bands."]}, "run_times": {"this_calculation": ["The learned potential PET-OMat, first guess at the structure, which DFT may not use (14 atoms): 10 s on 4 vCPUs (Intel Xeon).", "VASP, rVV10 single point, 7 runs (14 atoms): from 22 s (3×3×3 k-mesh, light settings) to 78 s (5×5×5 k-mesh, spin-polarised) on 16 vCPUs, summing to 5.7 min.", "VASP, rVV10 single point, 4 runs (28 atoms, spin-polarised): from 2.3 min (32 k-points, light settings) to 3.7 min (64 k-points) on 32 vCPUs, summing to 11 min.", "The learned potential PET-OMat, finite-difference Hessian to precondition DFT's relaxation, 3 runs: from 8 s (14 atoms) to 10 s (28 atoms) on 4 vCPUs (Intel Xeon), summing to 27 s.", "VASP, rVV10 relaxation (14 atoms, 3×3×3 k-mesh, spin-polarised, 3 steps): 1.9 min on 16 vCPUs (AMD EPYC).", "VASP, rVV10 relaxation, 2 runs (28 atoms, 3×3×3 k-mesh, spin-polarised, 4 steps): 4.2 to 6.4 min each on 32 vCPUs.", "VASP, rVV10 single point with band energies (28 atoms, 64 k-points, bands at 106 k-points, spin-polarised): 20 min on 32 vCPUs (Intel Xeon).", "Together these used 24 vCPU-hours."]}}